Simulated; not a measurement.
{"property": "binding energies and charge levels of a defect pair", "host": "diamond", "formula": "C", "space_group": "Fd-3m", "defect": "Si on a site of C next to an interstitial H", "symbol": "Si_C–H_i", "method": "The defects' values and the gaps are calculated by DFT, and not measured. The main ones are the hybrid HSE06's, with r²SCAN's beside them where those were obtained. The program is the DFT code, a plane-wave PAW code, at 420 eV, with one mean-value k-point in each supercell. In every functional the cell is held at r²SCAN's lattice, and the host's sites and the distances between them are r²SCAN's. At each charge r²SCAN relaxed many starts in the small cell (sites, bonds made or broken, spins and random moves), and the best of those in the main cell. HSE06 then relaxed the best few at the charges that might be stable, with further starts where a carrier might settle on one atom. In the main cell the lowest states' energies add r²SCAN's change from that k-point to a 2×2×2 mesh. Charged cells have Kumagai and Oba's correction (Phys. Rev. B 89, 195205), by our own code, with the static permittivity. Band edges are the perfect crystal's in the same functional, a hybrid's from a coarse mesh plus r²SCAN's change to a fine one, and they aren't shifted to the measured gap. As a check of the size, r²SCAN's lowest structures were relaxed again in the large cell. There is no spin–orbit coupling, dispersion term or vibrational energy. Each run's spin is collinear and fixed. Open shells with no net spin were tried only on dangling bonds in a covalent crystal, or where some moments had turned over by themselves. Holes on separate anions were mostly tried only with parallel spins, so their net spin is undecided.", "known_error": "Against 60 measured levels of pairs, most of them in Si and none a deep one in an oxide, this method's HSE06 missed by 0.09 eV on average and by at most 0.42, so close levels or spins may be in the wrong order, and 14 of the 60 came out metastable or at or beyond a band's edge. Against 18 measured binding energies HSE06 missed by 0.21 eV on average and by at most 0.74, nearly always binding too strongly. Other functionals' values weren't checked against measurements. Levels in wide-gap oxides and nitrides are probably less sure, since they move with the share of exact exchange. The large cell moved about 95% of r²SCAN's levels and bindings by 0.09 eV or less, though it tends to move a layered host's further. Searching 61 defects again, with three times the random moves, found a lower state in HSE06 for 5 of them, by 0.2 to 0.5 eV, and at 7 of 183 stable charges.", "definitions": "The two parts are nearest neighbours of their kinds of site, and an interstitial lies beside its partner or on an atom beside it. A binding energy is the separate parts' energy less the pair's, so it's positive where they attract. At a fixed charge the parts share it in the cheapest way that their counted states allow, which may leave a hole (h⁺) or an electron (e⁻) to the crystal. At a given Fermi level each has its own stable charge, and electrons come and go at that level. A neutral defect is the lowest of its neutral state and its charged ones with their carriers given to the crystal, at the band's edge or self-trapped. Each charge has the lowest sites, shape and spin that were found for it, so a level may join states on unlike sites. Levels are thermodynamic. Stable charges, structures and unlabelled values are HSE06's. A level at or just beyond an edge is of a localised state, and may lie inside the real gap, above all where HSE06's is too narrow. Another functional's values are for the same charges, from its own valence band, and may lie outside its own gap. They're left out where no such state was obtained in it, or its lowest isn't counted. A state isn't counted if a carrier has over 30% of its weight spread on the far half of the atoms, so shallow, hydrogen-like levels are missing, and such a donor or acceptor shows as charged across the gap. Nor is one in which the host breaks down at an extreme charge, by joining its anions with more holes than the parts bring or by further atoms leaving their sites, though most that have a milder charge's shape do count, as do most pairs with v_O at +2. Such states weren't searched in full. A state's energy is its cell's less the perfect cell's, with its electrons exchanged at the valence band's top and no reservoir for its atoms. Its nearest atoms are in Å from its middle. An atom's moment is the spin in its share of the cell, which can be a neighbour's dangling bond's. A small v is a vacancy.", "notes_with_values_in_HSE06_unless_they_name_another_method": ["Some of these results are doubtful; see the notes after them."], "band_gap_eV": {"HSE06": 5.3, "r2SCAN": 4.36}, "binding_energies": {"at_fixed_charge": [{"reaction": "Si_C(0) + H_i(+1) → Si_C–H_i(+1)", "binding_eV": {"HSE06": 0.21, "r2SCAN": 0.24, "r2SCAN_in_the_large_cell": 0.26}}, {"reaction": "Si_C(0) + H_i(0) → Si_C–H_i(0)", "binding_eV": {"HSE06": -0.28, "r2SCAN": -0.27, "r2SCAN_in_the_large_cell": -0.25}}, {"reaction": "Si_C(0) + H_i(-1) → Si_C–H_i(-1)", "binding_eV": {"HSE06": -0.01, "r2SCAN": -0.12, "r2SCAN_in_the_large_cell": -0.15}}], "by_fermi_level_in_HSE06": [{"fermi_level": "the valence band's top", "reaction": "Si_C(0) + H_i(+1) → Si_C–H_i(+1)", "binding_eV": {"HSE06": 0.21}}, {"fermi_level": "mid-gap", "reaction": "Si_C(0) + H_i(0) → Si_C–H_i(0)", "binding_eV": {"HSE06": -0.28}}, {"fermi_level": "the conduction band's bottom", "reaction": "Si_C(0) + H_i(-1) → Si_C–H_i(-1)", "binding_eV": {"HSE06": -0.01}}], "between_neutral_defects_in_HSE06": {"binding_eV": {"HSE06": -0.28}, "with_their_carriers_in_the_crystal": []}}, "stable_charges_in_HSE06": [1, 0, -1], "charge_transition_levels": [{"transition": "(+1/0)", "above_valence_band_eV": {"HSE06": 2.03, "r2SCAN": 1.48, "r2SCAN_in_the_large_cell": 1.46}, "below_conduction_band_in_HSE06_eV": 3.28}, {"transition": "(0/-1)", "above_valence_band_eV": {"HSE06": 3.66, "r2SCAN": 3.21, "r2SCAN_in_the_large_cell": 3.24}, "below_conduction_band_in_HSE06_eV": 1.65}], "parts_alone": {"Si_C": {"stable_charges_in_HSE06": [0], "charge_transition_levels": []}, "H_i": {"stable_charges_in_HSE06": [1, 0, -1], "charge_transition_levels": [{"transition": "(+1/0)", "above_valence_band_eV": {"HSE06": 1.54, "r2SCAN": 0.97, "r2SCAN_in_the_large_cell": 0.95}, "below_conduction_band_in_HSE06_eV": 3.77}, {"transition": "(0/-1)", "above_valence_band_eV": {"HSE06": 3.93, "r2SCAN": 3.36, "r2SCAN_in_the_large_cell": 3.34}, "below_conduction_band_in_HSE06_eV": 1.38}]}}, "states": [{"method": "HSE06, with r²SCAN's change to the finer mesh in its energy", "charge": 1, "stable_for_fermi_levels_eV": [0.0, 2.03], "net_spin_μB": 0, "structure": "One H lies between the sites, with 2 C at 1.13 to 1.15 Å. One Si lies on a 4-fold site of C, with 4 C at 1.72 to 1.74 Å. Those two atoms are 2.42 Å apart. Of the host's other atoms, these have drawn apart: C–C from 1.54 to 2.08 Å.", "energy_eV": {"HSE06": -393.823}, "of_which_Kumagai_Oba_correction_eV": 0.4, "nearest_atoms": ["H 0.95 0.65 0.37", "Si -0.95 -0.65 -0.37", "C 1.89 0.09 0.67", "C 0.73 1.32 -0.54", "C -1.94 -1.65 -1.37", "C -1.95 0.35 0.62", "C 0.07 -1.64 0.63", "C 0.01 0.37 -1.40", "C 0.89 -0.72 1.50", "C -0.10 2.09 0.50", "C 2.65 1.12 1.45"], "next_state_found": {"method": "HSE06, with r²SCAN's change to the finer mesh in its energy", "higher_by_eV": {"HSE06": 0.05}, "net_spin_μB": 0, "structure": "One Si lies on a 4-fold site of C, with 1 H at 1.46 Å and 4 C at 1.69 to 1.92 Å. One H lies between the sites, with 1 C at 1.12 Å. Those two atoms are 1.46 Å apart."}}, {"method": "HSE06, with r²SCAN's change to the finer mesh in its energy", "charge": 0, "stable_for_fermi_levels_eV": [2.03, 3.66], "net_spin_μB": 1, "structure": "One Si lies on a 4-fold site of C, with 4 C at 1.70 to 1.73 Å and 1 H at 2.02 Å. One H lies between the sites, with 2 C at 1.13 to 1.14 Å. Those two atoms are 2.02 Å apart. Of the host's other atoms, these have drawn apart: C–C from 1.54 to 2.27 Å. Its largest moments, in μB, are 0.34 on C, 0.32 on C and 0.12 on H.", "energy_eV": {"HSE06": -391.794}, "of_which_Kumagai_Oba_correction_eV": 0, "nearest_atoms": ["Si 0.70 0.70 -0.23", "H -0.70 -0.70 0.23", "C -1.33 -1.33 -0.47", "C -0.12 -0.12 1.02", "C 1.69 1.69 0.76", "C -0.35 1.64 -1.23", "C 1.64 -0.35 -1.23", "C -2.06 -2.06 0.61", "C -0.26 -2.07 -1.20", "C -2.07 -0.26 -1.20", "C 0.70 -1.13 1.65", "C -1.13 0.70 1.65"], "next_state_found": {"method": "HSE06", "higher_by_eV": {"HSE06": 0.35}, "net_spin_μB": 1, "structure": "One Si lies on a 4-fold site of C, with 1 H at 1.53 Å and 4 C at 1.73 to 1.75 Å. One H lies between the sites, with 1 Si at 1.53 Å and 9 C at 1.62 to 1.91 Å. Those two atoms are 1.53 Å apart. Its largest moments, in μB, are 0.47 on H."}}, {"method": "HSE06, with r²SCAN's change to the finer mesh in its energy", "charge": -1, "stable_for_fermi_levels_eV": [3.66, 5.3], "net_spin_μB": 0, "structure": "One Si lies on a 4-fold site of C, with 1 H at 1.39 Å and 4 C at 1.75 to 1.78 Å. One H lies between the sites, with 1 Si at 1.39 Å and 9 C at 1.62 to 1.94 Å. Those two atoms are 1.39 Å apart.", "energy_eV": {"HSE06": -388.137}, "of_which_Kumagai_Oba_correction_eV": 0.219, "nearest_atoms": ["Si -0.40 0.40 -0.40", "H 0.40 -0.40 0.40", "C 1.35 0.49 1.35", "C -0.50 -1.36 1.35", "C 1.35 -1.35 -0.50", "C 0.55 1.52 0.54", "C 0.55 -0.55 -1.53", "C -1.52 -0.55 0.54", "C -1.43 1.43 -1.43", "C 0.43 -0.43 2.23", "C 2.24 -0.43 0.42", "C 0.43 -2.24 0.42"], "next_state_found": {"method": "HSE06, with r²SCAN's change to the finer mesh in its energy", "higher_by_eV": {"HSE06": 0.14}, "net_spin_μB": 0, "structure": "One Si lies on a 4-fold site of C, with 4 C at 1.66 to 1.74 Å and 1 H at 2.01 Å. One H lies between the sites, with 2 C at 1.15 to 1.20 Å. Those two atoms are 2.01 Å apart. Of the host's other atoms, these have drawn apart: C–C from 1.54 to 2.34 Å."}}], "search": {"charges_tried": [-3, -2, -1, 0, 1, 2, 3], "r2SCAN_relaxations_in_the_small_cell": 303, "r2SCAN_relaxations_in_the_main_cell": 18, "HSE06_relaxations": 9}, "host_crystal": {"lattice": "relaxed in r²SCAN", "primitive_cell_Å": ["0.0000 1.7800 -1.7800", "-1.7800 -1.7800 0.0000", "0.0000 1.7800 1.7800"], "atoms_Å": ["C -1.3350 0.4450 -1.3350", "C -0.4450 1.3350 1.3350"], "static_permittivity_in_r2SCAN_xx_yy_zz": [5.8, 5.8, 5.8], "supercells": {"small": {"atoms": 96, "nearest_image_Å": 8.7}, "main": {"atoms": 216, "nearest_image_Å": 10.7, "matrix": [[-3, 0, 3], [-3, 0, -3], [-3, -6, -3]], "k_point": [0.23, -0.23, -0.25]}, "large": {"atoms": 512, "nearest_image_Å": 14.2}}}, "notes_on_the_results": {"notes_with_values_in_HSE06_unless_they_name_another_method": ["Si_C–H_i(0) was, in r²SCAN, 0.58 eV lower with its parts further apart, which isn't counted.", "Si_C–H_i(0) was, in HSE06, 0.59 eV lower with its parts further apart, which isn't counted."]}, "run_times": ["search of many r²SCAN relaxations, four at a time, in the small cell, 10 runs (96 to 97 atoms): 285 to 520 s each on 16 vCPUs (AMD EPYC).", "r²SCAN relaxation, in the main cell, 19 runs: 29 to 124 s each on 8 vCPUs (AMD EPYC).", "HSE06 band edges, in the primitive cell (2 atoms): 8 s on 32 vCPUs (AMD EPYC).", "r²SCAN band edges, in the primitive cell, 2 runs (2 atoms): 6 to 27 s each on 32 vCPUs (AMD EPYC).", "HSE06 relaxation, in the main cell, 10 runs: 4 to 11 s each on one H100.", "r²SCAN single point, in the main cell on 2×2×2 k-points, 14 runs: 32 to 98 s each on 16 vCPUs (AMD EPYC).", "r²SCAN single point, in the main cell, 6 runs: 21 to 53 s each on 8 vCPUs (AMD EPYC).", "r²SCAN relaxation, in the large cell: 44 s on 32 vCPUs (AMD EPYC).", "r²SCAN relaxation, in the large cell, 3 runs: 5 to 7 s each on one H100."]}